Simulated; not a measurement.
{"material": "amorphous Ta₀.₉Pr₀.₁O₂.₄ on Si", "family": "amorphous insulators on silicon, germanium and other cubic channels", "design": {"channel": "Si", "host": "Ta", "guest": "Pr", "share": 0.1, "nitrogen": 0}, "what": "one periodic stack of amorphous Ta₀.₉Pr₀.₁O₂.₄ and Si(001), with two interfaces", "formula": "Pr3Ta27O88Si88", "method": "A stack is periodic, with two abrupt interfaces on Si(001), and has no native oxide, interlayer, hydrogen or fixed charge. The insulator has just enough extra anions to take the electrons of the faces' cut bonds. The insulator was melted and quenched between the faces by the learned potential PET-MAD, with every mass set to 25 u, under restraints that keep the channel whole, its back bonds free of anions, the anions apart and the film unpolarised. Then r²SCAN relaxed it for up to about eight steps at one k-point, with the channel's inner planes held, and lined up the two sides by the potentials at their atoms. The insulator's edges are medians over 6 cells of the glass alone, which PET-MAD quenched and r²SCAN relaxed. They are from PBE0 with 1/ε∞ of exact exchange, in one snapshot of PET-MAD's zero-point and 300 K vibrations. The channel's edges are HSE06's at r²SCAN's lattice, with the valence edge raised as spin–orbit coupling raises r²SCAN's. The code is our DFT code, but for the channel's lattice and spin–orbit shift and the glass's ε∞, which are VASP's.", "check_against_measurements": {"summary": "This method failed its check, against internal photoemission from one group on 12 channels and photoemission from seven groups on silicon. Between channels, a change in the insulator's conduction edge over the channel's valence edge was 0.68 eV off (root mean square), where 0.5 was allowed and predicting no change gives 0.70. A change of insulator was 0.69 eV off for electrons, against 0.64, and 0.87 for holes, against 0.92. Without silica, both were about twice as far off as predicting no change. Against internal photoemission, the conduction edges of insulators other than silica lay 0.5 eV too low on silicon, on average, and 0.5 eV too high on germanium. Barriers for holes were 0.7 eV too high on average, and Al₂O₃'s and HfO₂'s on silicon 0.9 to 2.3 eV too high. Nine of the alloy channels weren't compared, SiGe among them. The channel's gap, which the barrier for electrons subtracts, is unchecked, as are the density, the permittivity and the bonds.", "properties": {}}, "known_limit": "Where our DFT code holds a lanthanide's 4f shell in the core, it uses pslibrary's PAW files with an added f projector. That projector was set by agreement with VASP, so a repeat in VASP isn't wholly independent.", "caveats": ["The potential feels no long-range field, and it sets where the ions near the interface end up, and so the interface's dipole. Melting eight pairs again in r²SCAN moved their mean barriers by up to 0.7 eV, and the standard errors leave that out.", "A stack has a gap if r²SCAN gives it over 0.3 eV at its one k-point. The others are averaged in, and the mean is unsound if they are the majority.", "The learned potential treated Pr as La. DFT has Pr with its 4f shell in the core, so the edges leave out any 4f levels.", "By our own rule, a cell is partly crystallised if its cations' strongest Bragg peak is over half a perfect crystal's. Glassy ones have 0.15 to 0.4 of it, and some lie between.", "The hybrid's gaps of these glasses can miss those of real films by about 2 eV either way. Silica's is 9.9 eV against a measured 8.9 (Afanas'ev and Stesmans, 2000)."], "against_photoemission": "This very pair wasn't compared. In the check's Ta₂O₅ on Si, the barrier for holes is 0.53 eV above one group's measured value. This design may miss by another amount.", "this_stack": {"electron_barrier_ev": 1.186, "hole_barrier_ev": 3.277, "r2scan_gap_at_one_k_point_ev": 1.245}, "mean_of_all_stacks": {"electron_barrier_ev": 0.702, "hole_barrier_ev": 3.762, "percent_with_a_gap": 80.0}, "partly_crystallised": false, "strongest_bragg_peak_of_the_cations": 0.196, "mean_atom_of_the_channel_faces": {"bonds_to_insulator_anions": 2.0, "bonds_to_insulator_cations": 0.0, "bonds_along_the_face": 0.0, "share_with_under_four_bonds": 0.0}, "largest_force_left_ev_angstrom": 0.579, "quench_ps": 13.8, "structure_from_learned_potential": {"lattice_angstrom": [[10.88, 0.0, 0.0], [0.0, 10.88, 0.0], [0.0, 0.0, 32.058]], "sites_fractional": [["Si", 0.0098, 0.0312, 0.4213], ["Si", 0.2264, 0.2237, 0.4238], ["Si", 0.965, 0.4836, 0.433], ["Si", 0.2707, 0.784, 0.4281], ["Si", 0.4881, 0.9791, 0.4199], ["Si", 0.7727, 0.2645, 0.4199], ["Si", 0.5282, 0.5249, 0.4234], ["Si", 0.7192, 0.7428, 0.4206], ["Si", 0.1204, 0.3823, 0.3883], ["Si", 0.3745, 0.1257, 0.3816], ["Si", 0.1212, 0.8778, 0.3844], ["Si", 0.3704, 0.6278, 0.3864], ["Si", 0.6257, 0.3764, 0.3814], ["Si", 0.8792, 0.1329, 0.3756], ["Si", 0.618, 0.8728, 0.3749], ["Si", 0.8742, 0.6292, 0.3857], ["Si", 0.0077, 0.2602, 0.3385], ["Si", 0.2487, 0.9988, 0.3398], ["Si", 0.0001, 0.7495, 0.3415], ["Si", 0.2478, 0.5007, 0.343], ["Si", 0.4995, 0.2512, 0.3398], ["Si", 0.7507, 0.001, 0.3377], ["Si", 0.4914, 0.7436, 0.3379], ["Si", 0.7532, 0.5027, 0.3402], ["Si", 0.125, 0.125, 0.2969], ["Si", 0.375, 0.375, 0.2969], ["Si", 0.125, 0.625, 0.2969], ["Si", 0.375, 0.875, 0.2969], ["Si", 0.625, 0.125, 0.2969], ["Si", 0.875, 0.375, 0.2969], ["Si", 0.625, 0.625, 0.2969], ["Si", 0.875, 0.875, 0.2969], ["Si", 0.0, 0.0, 0.2545], ["Si", 0.25, 0.25, 0.2545], ["Si", 0.0, 0.5, 0.2545], ["Si", 0.25, 0.75, 0.2545], ["Si", 0.5, 0.0, 0.2545], ["Si", 0.75, 0.25, 0.2545], ["Si", 0.5, 0.5, 0.2545], ["Si", 0.75, 0.75, 0.2545], ["Si", 0.125, 0.375, 0.2121], ["Si", 0.375, 0.125, 0.2121], ["Si", 0.125, 0.875, 0.2121], ["Si", 0.375, 0.625, 0.2121], ["Si", 0.625, 0.375, 0.2121], ["Si", 0.875, 0.125, 0.2121], ["Si", 0.625, 0.875, 0.2121], ["Si", 0.875, 0.625, 0.2121], ["Si", 0.0, 0.25, 0.1697], ["Si", 0.25, 0.0, 0.1697], ["Si", 0.0, 0.75, 0.1697], ["Si", 0.25, 0.5, 0.1697], ["Si", 0.5, 0.25, 0.1697], ["Si", 0.75, 0.0, 0.1697], ["Si", 0.5, 0.75, 0.1697], ["Si", 0.75, 0.5, 0.1697], ["Si", 0.125, 0.125, 0.1273], ["Si", 0.375, 0.375, 0.1273], ["Si", 0.125, 0.625, 0.1273], ["Si", 0.375, 0.875, 0.1273], ["Si", 0.625, 0.125, 0.1273], ["Si", 0.875, 0.375, 0.1273], ["Si", 0.625, 0.625, 0.1273], ["Si", 0.875, 0.875, 0.1273], ["Si", 0.9998, 0.0032, 0.0853], ["Si", 0.2504, 0.2469, 0.0852], ["Si", 0.0045, 0.5009, 0.0842], ["Si", 0.25, 0.7447, 0.0847], ["Si", 0.504, 0.998, 0.0851], ["Si", 0.7425, 0.2561, 0.0838], ["Si", 0.5006, 0.502, 0.0821], ["Si", 0.7548, 0.7428, 0.0841], ["Si", 0.1281, 0.3726, 0.0426], ["Si", 0.38, 0.1252, 0.0435], ["Si", 0.13, 0.8777, 0.0448], ["Si", 0.3617, 0.6138, 0.039], ["Si", 0.6316, 0.3875, 0.0364], ["Si", 0.8652, 0.124, 0.0444], ["Si", 0.626, 0.8661, 0.0433], ["Si", 0.8891, 0.6283, 0.0395], ["Si", 0.9764, 0.2668, 0.0059], ["Si", 0.2779, 0.975, 0.0034], ["Si", 0.9923, 0.7832, 0.999], ["Si", 0.2612, 0.4613, 0.9914], ["Si", 0.4818, 0.2692, 0.0011], ["Si", 0.7684, 0.9733, 0.0022], ["Si", 0.4746, 0.7628, 0.004], ["Si", 0.7956, 0.4896, 0.9928], ["O", 0.5671, 0.0151, 0.4607], ["O", 0.4224, 0.9384, 0.6393], ["O", 0.3093, 0.7902, 0.5727], ["O", 0.9777, 0.5257, 0.4825], ["O", 0.0551, 0.7604, 0.9541], ["O", 0.3012, 0.824, 0.686], ["O", 0.5148, 0.6949, 0.6394], ["Ta", 0.1096, 0.1076, 0.9227], ["O", 0.5123, 0.7064, 0.957], ["Ta", 0.3294, 0.1979, 0.522], ["O", 0.3519, 0.7576, 0.8049], ["O", 0.8795, 0.8794, 0.9902], ["Ta", 0.6166, 0.1062, 0.9177], ["O", 0.4566, 0.1603, 0.8014], ["O", 0.3769, 0.3655, 0.9844], ["O", 0.7932, 0.7717, 0.8849], ["O", 0.2826, 0.9936, 0.8352], ["Ta", 0.8287, 0.5931, 0.8892], ["O", 0.4266, 0.6273, 0.7171], ["Ta", 0.2636, 0.6481, 0.7076], ["O", 0.7364, 0.1838, 0.4603], ["O", 0.0397, 0.9602, 0.8998], ["O", 0.7759, 0.9571, 0.6921], ["Pr", 0.99, 0.6097, 0.7634], ["O", 0.4172, 0.1345, 0.6953], ["Ta", 0.6175, 0.6612, 0.6904], ["O", 0.2914, 0.2599, 0.4686], ["O", 0.2672, 0.8134, 0.9073], ["O", 0.8368, 0.7034, 0.5346], ["O", 0.8428, 0.993, 0.7657], ["O", 0.563, 0.5598, 0.7944], ["Ta", 0.4348, 0.7662, 0.9088], ["O", 0.2137, 0.0202, 0.9608], ["O", 0.7518, 0.0063, 0.529], ["O", 0.5721, 0.0331, 0.7404], ["O", 0.8702, 0.4411, 0.6675], ["O", 0.0161, 0.6374, 0.886], ["O", 0.2265, 0.7671, 0.4774], ["O", 0.8114, 0.4649, 0.7556], ["O", 0.0406, 0.189, 0.9687], ["O", 0.9763, 0.7447, 0.6141], ["O", 0.9316, 0.5183, 0.5866], ["Ta", 0.346, 0.1465, 0.8467], ["O", 0.1009, 0.2423, 0.7556], ["O", 0.9145, 0.1834, 0.8176], ["O", 0.6688, 0.8668, 0.8038], ["O", 0.7364, 0.2342, 0.9096], ["O", 0.5357, 0.9212, 0.9037], ["Pr", 0.881, 0.8975, 0.5778], ["O", 0.3758, 0.6126, 0.8845], ["O", 0.5412, 0.7399, 0.8606], ["O", 0.8856, 0.3705, 0.985], ["O", 0.7569, 0.6739, 0.6532], ["O", 0.4777, 0.2813, 0.5381], ["Ta", 0.9182, 0.6128, 0.6438], ["Ta", 0.8769, 0.5467, 0.5331], ["O", 0.3803, 0.8843, 0.4353], ["O", 0.865, 0.3726, 0.4363], ["Ta", 0.3684, 0.7737, 0.6299], ["Ta", 0.2015, 0.37, 0.7744], ["O", 0.8433, 0.6075, 0.8214], ["Ta", 0.7202, 0.4934, 0.8054], ["O", 0.5382, 0.1923, 0.9623], ["O", 0.3817, 0.8735, 0.9867], ["O", 0.2641, 0.6351, 0.6485], ["O", 0.7329, 0.3334, 0.8269], ["O", 0.9213, 0.002, 0.4605], ["O", 0.1875, 0.5053, 0.7334], ["Ta", 0.0969, 0.7946, 0.8949], ["O", 0.1705, 0.7499, 0.7505], ["O", 0.0838, 0.9025, 0.54], ["O", 0.9234, 0.0643, 0.6249], ["O", 0.4846, 0.1548, 0.8826], ["O", 0.0747, 0.454, 0.8066], ["O", 0.7475, 0.8333, 0.4592], ["O", 0.7092, 0.2396, 0.6613], ["O", 0.3592, 0.3249, 0.7494], ["O", 0.0067, 0.2176, 0.8893], ["O", 0.7283, 0.7295, 0.7343], ["Ta", 0.4205, 0.6185, 0.8251], ["O", 0.641, 0.4951, 0.6958], ["O", 0.6248, 0.2991, 0.742], ["O", 0.0134, 0.6352, 0.6911], ["O", 0.1224, 0.1213, 0.4372], ["O", 0.7087, 0.0149, 0.9584], ["Ta", 0.4858, 0.2074, 0.7454], ["O", 0.2449, 0.1845, 0.8992], ["Ta", 0.7654, 0.355, 0.702], ["Ta", 0.2364, 0.8671, 0.5267], ["O", 0.7916, 0.5593, 0.9471], ["O", 0.6283, 0.6311, 0.4366], ["O", 0.1978, 0.4856, 0.9472], ["O", 0.4854, 0.5474, 0.5534], ["O", 0.3292, 0.9543, 0.7506], ["Ta", 0.2104, 0.8848, 0.7885], ["O", 0.9087, 0.4269, 0.8798], ["O", 0.5532, 0.8377, 0.7063], ["O", 0.1161, 0.8041, 0.8356], ["O", 0.6945, 0.9872, 0.6111], ["O", 0.2158, 0.2509, 0.5545], ["Ta", 0.7741, 0.0759, 0.6492], ["O", 0.8711, 0.2205, 0.7255], ["O", 0.3157, 0.0202, 0.5205], ["O", 0.244, 0.2769, 0.827], ["O", 0.3085, 0.4982, 0.8136], ["O", 0.7188, 0.034, 0.8699], ["O", 0.4933, 0.4621, 0.4685], ["Pr", 0.1447, 0.4359, 0.8782], ["Ta", 0.7449, 0.0077, 0.4745], ["Ta", 0.7019, 0.9072, 0.7431], ["O", 0.0863, 0.998, 0.7734], ["Ta", 0.959, 0.1272, 0.7661], ["O", 0.7269, 0.4567, 0.527], ["Ta", 0.4253, 0.9593, 0.7008], ["Ta", 0.5521, 0.4348, 0.5232], ["O", 0.6833, 0.5325, 0.8693], ["Ta", 0.6715, 0.8708, 0.8607], ["Ta", 0.8497, 0.2681, 0.867]]}, "structure_after_r2scan": {"lattice_angstrom": [[10.88, 0.0, 0.0], [0.0, 10.88, 0.0], [0.0, 0.0, 32.058]], "sites_fractional": [["Si", 0.0148, 0.0314, 0.42], ["Si", 0.2312, 0.2222, 0.4239], ["Si", 0.9684, 0.4836, 0.4318], ["Si", 0.2759, 0.7837, 0.4288], ["Si", 0.4925, 0.9787, 0.4196], ["Si", 0.7773, 0.2643, 0.4204], ["Si", 0.5311, 0.5257, 0.4238], ["Si", 0.7225, 0.7419, 0.419], ["Si", 0.1248, 0.3822, 0.3889], ["Si", 0.3776, 0.125, 0.3817], ["Si", 0.1251, 0.876, 0.3851], ["Si", 0.3724, 0.6271, 0.387], ["Si", 0.6275, 0.3751, 0.3826], ["Si", 0.8818, 0.1333, 0.3753], ["Si", 0.6204, 0.8729, 0.3743], ["Si", 0.877, 0.6283, 0.3852], ["Si", 0.0096, 0.2615, 0.3384], ["Si", 0.2501, 0.9986, 0.3399], ["Si", 0.0021, 0.7502, 0.3412], ["Si", 0.2494, 0.5013, 0.3426], ["Si", 0.501, 0.2519, 0.3398], ["Si", 0.7523, 0.0021, 0.3375], ["Si", 0.492, 0.7439, 0.3378], ["Si", 0.7533, 0.5021, 0.3402], ["Si", 0.125, 0.125, 0.2969], ["Si", 0.375, 0.375, 0.2969], ["Si", 0.125, 0.625, 0.2969], ["Si", 0.375, 0.875, 0.2969], ["Si", 0.625, 0.125, 0.2969], ["Si", 0.875, 0.375, 0.2969], ["Si", 0.625, 0.625, 0.2969], ["Si", 0.875, 0.875, 0.2969], ["Si", 0.0, 0.0, 0.2545], ["Si", 0.25, 0.25, 0.2545], ["Si", 0.0, 0.5, 0.2545], ["Si", 0.25, 0.75, 0.2545], ["Si", 0.5, 0.0, 0.2545], ["Si", 0.75, 0.25, 0.2545], ["Si", 0.5, 0.5, 0.2545], ["Si", 0.75, 0.75, 0.2545], ["Si", 0.125, 0.375, 0.2121], ["Si", 0.375, 0.125, 0.2121], ["Si", 0.125, 0.875, 0.2121], ["Si", 0.375, 0.625, 0.2121], ["Si", 0.625, 0.375, 0.2121], ["Si", 0.875, 0.125, 0.2121], ["Si", 0.625, 0.875, 0.2121], ["Si", 0.875, 0.625, 0.2121], ["Si", 0.0, 0.25, 0.1697], ["Si", 0.25, 0.0, 0.1697], ["Si", 0.0, 0.75, 0.1697], ["Si", 0.25, 0.5, 0.1697], ["Si", 0.5, 0.25, 0.1697], ["Si", 0.75, 0.0, 0.1697], ["Si", 0.5, 0.75, 0.1697], ["Si", 0.75, 0.5, 0.1697], ["Si", 0.125, 0.125, 0.1273], ["Si", 0.375, 0.375, 0.1273], ["Si", 0.125, 0.625, 0.1273], ["Si", 0.375, 0.875, 0.1273], ["Si", 0.625, 0.125, 0.1273], ["Si", 0.875, 0.375, 0.1273], ["Si", 0.625, 0.625, 0.1273], ["Si", 0.875, 0.875, 0.1273], ["Si", 0.9998, 0.0022, 0.0858], ["Si", 0.2488, 0.2484, 0.086], ["Si", 0.0046, 0.5001, 0.0843], ["Si", 0.2521, 0.7427, 0.0841], ["Si", 0.5046, 0.9956, 0.0846], ["Si", 0.7434, 0.2545, 0.084], ["Si", 0.4995, 0.502, 0.0814], ["Si", 0.7529, 0.7437, 0.0839], ["Si", 0.1271, 0.371, 0.0423], ["Si", 0.3755, 0.124, 0.0453], ["Si", 0.1286, 0.8761, 0.0455], ["Si", 0.3611, 0.6119, 0.0361], ["Si", 0.6301, 0.3835, 0.0365], ["Si", 0.8643, 0.1202, 0.0446], ["Si", 0.623, 0.8615, 0.041], ["Si", 0.8863, 0.6263, 0.0402], ["Si", 0.9753, 0.2629, 0.0069], ["Si", 0.2744, 0.9762, 0.0046], ["Si", 0.992, 0.7787, 0.0006], ["Si", 0.2588, 0.456, 0.9901], ["Si", 0.4773, 0.2647, 0.0033], ["Si", 0.7696, 0.9687, 0.0025], ["Si", 0.4707, 0.7614, 0.9991], ["Si", 0.7933, 0.4849, 0.9945], ["O", 0.573, 0.0148, 0.4603], ["O", 0.4417, 0.9202, 0.6464], ["O", 0.3175, 0.7884, 0.5769], ["O", 0.9836, 0.5299, 0.4813], ["O", 0.0579, 0.7483, 0.9564], ["O", 0.2971, 0.8142, 0.6869], ["O", 0.532, 0.6896, 0.6412], ["Ta", 0.1002, 0.0977, 0.9235], ["O", 0.5008, 0.7102, 0.9505], ["Ta", 0.3515, 0.188, 0.5204], ["O", 0.3354, 0.7739, 0.8127], ["O", 0.8826, 0.8774, 0.9895], ["Ta", 0.6067, 0.0999, 0.9204], ["O", 0.4492, 0.161, 0.8027], ["O", 0.3759, 0.3608, 0.9844], ["O", 0.7953, 0.7653, 0.8868], ["O", 0.2661, 0.9993, 0.8372], ["Ta", 0.8267, 0.5831, 0.8903], ["O", 0.3712, 0.6275, 0.7427], ["Ta", 0.2336, 0.6499, 0.7098], ["O", 0.7445, 0.1825, 0.461], ["O", 0.0384, 0.9434, 0.9034], ["O", 0.7225, 0.9618, 0.6858], ["Pr", 0.9712, 0.597, 0.7615], ["O", 0.4143, 0.1152, 0.6984], ["Ta", 0.6567, 0.6739, 0.6844], ["O", 0.2999, 0.2528, 0.4686], ["O", 0.2695, 0.7921, 0.904], ["O", 0.8565, 0.7098, 0.5374], ["O", 0.8538, 0.9948, 0.75], ["O", 0.5667, 0.5532, 0.791], ["Ta", 0.4405, 0.7567, 0.8976], ["O", 0.2116, 0.0192, 0.961], ["O", 0.768, 0.9973, 0.5274], ["O", 0.5633, 0.015, 0.7468], ["O", 0.8821, 0.464, 0.6756], ["O", 0.0128, 0.6201, 0.8883], ["O", 0.2364, 0.7656, 0.4791], ["O", 0.8014, 0.4532, 0.7586], ["O", 0.039, 0.1902, 0.968], ["O", 0.0037, 0.7503, 0.6117], ["O", 0.955, 0.5175, 0.5857], ["Ta", 0.3374, 0.1483, 0.8478], ["O", 0.0991, 0.2385, 0.755], ["O", 0.8948, 0.1756, 0.8143], ["O", 0.7176, 0.8775, 0.8036], ["O", 0.7118, 0.2396, 0.9132], ["O", 0.5476, 0.9185, 0.9017], ["Pr", 0.9019, 0.9092, 0.5767], ["O", 0.4085, 0.6064, 0.8718], ["O", 0.5538, 0.7629, 0.8489], ["O", 0.8848, 0.3674, 0.9862], ["O", 0.7873, 0.6828, 0.6458], ["O", 0.502, 0.2718, 0.5334], ["Ta", 0.9492, 0.6159, 0.6392], ["Ta", 0.8898, 0.552, 0.5326], ["O", 0.3856, 0.8838, 0.4355], ["O", 0.8687, 0.3728, 0.4372], ["Ta", 0.3778, 0.7606, 0.6331], ["Ta", 0.1925, 0.3714, 0.7751], ["O", 0.844, 0.5959, 0.823], ["Ta", 0.7128, 0.4841, 0.8098], ["O", 0.5277, 0.1758, 0.9659], ["O", 0.38, 0.8784, 0.989], ["O", 0.2879, 0.6184, 0.653], ["O", 0.7097, 0.3203, 0.829], ["O", 0.9282, 0.9998, 0.4595], ["O", 0.1615, 0.4969, 0.7335], ["Ta", 0.0958, 0.7782, 0.8972], ["O", 0.1438, 0.7495, 0.7538], ["O", 0.0994, 0.9122, 0.5413], ["O", 0.9337, 0.0452, 0.634], ["O", 0.4692, 0.1466, 0.8859], ["O", 0.0614, 0.4443, 0.8071], ["O", 0.754, 0.8309, 0.4579], ["O", 0.7301, 0.2565, 0.6552], ["O", 0.3523, 0.3197, 0.7489], ["O", 0.9815, 0.1946, 0.8892], ["O", 0.7669, 0.7365, 0.7298], ["Ta", 0.4088, 0.6208, 0.8083], ["O", 0.6473, 0.5119, 0.6953], ["O", 0.6167, 0.2888, 0.7337], ["O", 0.048, 0.6427, 0.6863], ["O", 0.1251, 0.1223, 0.4371], ["O", 0.7129, 0.014, 0.9584], ["Ta", 0.4768, 0.2025, 0.7454], ["O", 0.2239, 0.1887, 0.8984], ["Ta", 0.7687, 0.3603, 0.7016], ["Ta", 0.25, 0.8637, 0.5287], ["O", 0.7886, 0.5525, 0.948], ["O", 0.631, 0.6325, 0.4363], ["O", 0.1954, 0.4737, 0.9453], ["O", 0.4878, 0.5319, 0.5571], ["O", 0.3156, 0.942, 0.7522], ["Ta", 0.1946, 0.8811, 0.7925], ["O", 0.8878, 0.4066, 0.8799], ["O", 0.5532, 0.8055, 0.7156], ["O", 0.0991, 0.8013, 0.8377], ["O", 0.7108, 0.0137, 0.603], ["O", 0.2437, 0.2376, 0.5556], ["Ta", 0.776, 0.0832, 0.6477], ["O", 0.871, 0.2293, 0.7231], ["O", 0.3379, 0.0095, 0.5206], ["O", 0.24, 0.2829, 0.8281], ["O", 0.2942, 0.5019, 0.8091], ["O", 0.7269, 0.0493, 0.8707], ["O", 0.4977, 0.4679, 0.47], ["Pr", 0.1128, 0.4037, 0.8807], ["Ta", 0.7525, 0.0047, 0.4732], ["Ta", 0.7075, 0.9054, 0.7426], ["O", 0.0778, 0.0018, 0.7779], ["Ta", 0.9586, 0.1307, 0.7643], ["O", 0.7371, 0.4686, 0.5278], ["Ta", 0.4282, 0.9408, 0.7072], ["Ta", 0.5629, 0.4339, 0.5234], ["O", 0.6764, 0.532, 0.8701], ["Ta", 0.6875, 0.8752, 0.8603], ["Ta", 0.8225, 0.2412, 0.8676]]}, "definitions": "The barrier for holes is the channel's valence edge less the insulator's, and that for electrons is the insulator's conduction edge less the channel's. By our own rule, the glass's valence edge passes over one filled level for every 20 anions, which in oxides usually puts it 0.2 to 0.7 eV under the highest, and with nitrogen can put it further. Its conduction edge passes over up to as many empty levels that are spread over fewer than ten atoms.", "run_times": ["r²SCAN and HSE06 on the channel's crystal in our DFT code (8 atoms): 26 s on 16 vCPUs (Intel Xeon).", "melt, quench and vibrations of the glass with PET-MAD, 6 runs (102 atoms): 1,433 to 1,548 s each on 4 vCPUs (AMD EPYC).", "r²SCAN relaxation of the glass in our DFT code, 6 runs (102 atoms): 159 to 474 s each on 16 vCPUs (AMD EPYC, Intel Xeon).", "levels of the glass in our DFT code, once with HSE06 and twice with dielectric-dependent PBE0, 6 runs (102 atoms): 271 to 498 s each on 16 vCPUs (AMD EPYC).", "melt and quench of the insulator on the channel with PET-MAD, 10 runs (206 atoms): 801 to 2,686 s each on 16 vCPUs (AMD EPYC, Intel Xeon).", "r²SCAN relaxation of the stack in our DFT code, 10 runs (206 atoms): 168 to 397 s each on 16 vCPUs (Intel Xeon)."]}